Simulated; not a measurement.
{"material": "amorphous SiO₂/largely crystalline HfO₂ with an oxide layer of 50% In and 50% Li", "family": "dipole layers between amorphous silica and largely crystalline hafnia", "design": {"dopant": "Li", "codopant": "In", "share": 50}, "added_cations_1e14_per_cm2": {"In": 3.63, "Li": 3.63}, "method": "Learned potentials made this structure. NEP89 quenched the two films, and PET-MAD relaxed them, and then, with every mass set to 25 u, melted the middle of the stack at 5000 K, held it at 3200 K for 4.5 ps, cooled it to 1400 K in 9 ps and then to 100 K, and relaxed it. r²SCAN at 500 eV (PAW, Γ point, dipole correction) then relaxed it for up to 12 steps, towards 0.12 eV/Å. Atoms tagged 0 stayed where the potentials put them, and those tagged 2 moved as one body. The undoped stacks' and crystalline oxides' values were calculated beforehand in the DFT code, with the same PAW files. A threshold shift is the vacuum step of a blank, which is the same stack with a layer of HfO₂, less this stack's.", "check_against_measurements": "This method missed its check: for six elements, differences between mean shifts were 0.32 V off, where 0.25 was allowed and predicting no change gives 0.44. That supports a large change's direction, and not its size. The other quantities are unchecked. No measured shift was compared for In. No measured shift was compared for Li.", "limits": "There is no silicon channel, gate metal or fixed charge, and the layer was put at the interface by hand. The potentials have no explicit long-range electrostatics. PET-MAD's energies favour large dipoles more than r²SCAN's do, so it probably exaggerates differences between layers. The slab's free faces can set its gap. The melt's height is fixed by an assumed volume for each oxide, which the added thickness mostly repeats.", "note": "This is one small glass. Its step scatters from glass to glass by 0.6 to 1.2 V, depending on the layer, so only the mean of many is a prediction. A state's shares are as the DFT code divides it among the atoms, and another division would give other shares.", "zero_of_the_shifts": "The blank only adds HfO₂ to HfO₂, which should shift nothing, yet its vacuum step lies 0.26 ± 0.05 V from that of the stack with no layer, for an unknown cause. So the zero of these shifts is unsure by about that much, and those from the blank were mostly more negative than the measured ones.", "threshold_shift_of_all_cells_V": {"mean": -0.662, "standard_error": 0.074, "cells": 127, "mean_from_the_stack_with_no_layer": -0.394}, "r2SCAN": {"vacuum_step_hafnia_less_silica_eV": -0.508, "slab_gap_eV": 3.224, "highest_filled_state_shares": {"O": 0.93, "Si": 0.0, "Hf": 0.05, "In": 0.0, "Li": 0.01}, "lowest_empty_state_shares": {"O": 0.53, "Si": 0.05, "Hf": 0.04, "In": 0.37, "Li": 0.01}, "threshold_shift_V": -1.11, "largest_force_left_eV_per_angstrom": 0.109, "dopants": {"In": {"effective_coordination_number": 4.78, "oxygen_bond_angstrom": 2.111, "share_of_its_oxygens_on_Si": 0.69, "share_of_its_oxygens_on_Hf": 0.5}, "Li": {"effective_coordination_number": 3.08, "oxygen_bond_angstrom": 1.935, "share_of_its_oxygens_on_Si": 0.69, "share_of_its_oxygens_on_Hf": 0.38}}, "Si_O_Si_bridges": 39, "oxygens_on_one_Si": 18, "O_O_bonds": 0}, "structure_from_the_learned_potentials": {"cell_angstrom": [10.5, 10.5, 29.0], "elements": "O O O O O O Si Si O Si Si O Si Si O O O Si O O O O O Si O Si O O O O O O Si O O Si Si Si O Si O O O O Si O O O Si O O Si Si Si O Si O O O Si O Si O O O Si O O O Si O O O Hf O Hf O O Hf O O O O O Hf Hf O O O O O O Hf O Hf O O O O Hf O O O O O O Hf Hf Hf Hf O O Hf O O O Hf Hf O O O Hf O O O Hf Hf Hf O Hf O O O Hf Hf O O Hf O O O O O Hf O O In Li O O In O Li O In In O Li O Li", "tags": "0100101101011100000011111000011001011101100101010000111000100011111111112112211222121222121121121111222111121211222221222121222221211211121121111111111111111111", "positions_angstrom": [[6.141, 8.973, 7.746], [8.021, 3.497, 11.175], [9.391, 1.949, 9.506], [10.166, 5.298, 6.7], [0.934, 7.679, 10.288], [6.963, 2.756, 8.859], [8.312, 3.204, 9.612], [1.624, 2.993, 15.382], [1.742, 6.793, 5.928], [4.49, 8.606, 10.868], [8.683, 5.002, 7.306], [8.854, 0.604, 11.586], [8.7, 4.307, 12.44], [0.895, 4.894, 13.199], [5.403, 3.307, 6.901], [3.148, 7.397, 8.105], [1.824, 9.548, 8.429], [3.17, 6.574, 6.7], [3.683, 3.306, 8.879], [4.172, 9.455, 9.496], [5.289, 7.183, 10.667], [10.324, 4.22, 12.117], [4.755, 4.358, 11.065], [3.849, 3.057, 10.552], [3.096, 8.181, 11.613], [0.199, 6.823, 6.451], [8.494, 9.266, 7.022], [4.538, 7.1, 5.972], [6.724, 8.22, 5.451], [4.721, 1.772, 11.201], [4.492, 6.846, 15.718], [7.877, 6.436, 7.085], [0.592, 8.653, 9.016], [2.368, 2.903, 11.1], [10.077, 9.801, 9.5], [9.016, 0.401, 10.014], [6.775, 0.615, 14.886], [3.265, 7.836, 15.976], [7.638, 0.006, 9.26], [7.826, 7.225, 13.203], [8.805, 5.524, 17.828], [3.407, 5.007, 6.952], [8.854, 4.558, 8.88], [0.639, 9.784, 13.408], [5.357, 8.448, 6.389], [8.237, 5.832, 12.45], [4.016, 9.436, 6.731], [5.037, 4.69, 14.211], [8.147, 7.855, 6.24], [7.968, 3.675, 6.621], [6.979, 1.038, 6.913], [7.304, 10.127, 7.734], [5.652, 5.93, 15.046], [4.648, 5.747, 10.219], [8.367, 0.723, 14.453], [4.506, 4.257, 7.868], [0.11, 7.644, 7.852], [5.345, 5.358, 8.781], [0.132, 5.515, 14.445], [3.329, 9.028, 8.18], [9.567, 7.525, 5.472], [6.842, 2.643, 7.249], [8.299, 3.411, 13.698], [0.146, 3.355, 16.004], [5.216, 9.686, 11.792], [4.78, 0.627, 12.365], [3.024, 5.983, 10.195], [1.733, 1.402, 15.209], [6.54, 6.892, 14.131], [2.13, 6.966, 11.124], [0.162, 9.038, 16.249], [1.72, 3.604, 13.819], [10.319, 3.739, 23.547], [1.783, 6.787, 19.361], [4.984, 0.537, 17.913], [10.317, 10.429, 22.022], [5.068, 9.311, 21.734], [3.081, 8.178, 19.82], [3.062, 4.058, 18.264], [5.067, 6.589, 21.535], [5.068, 4.059, 21.725], [6.815, 3.74, 23.544], [3.373, 0.273, 19.924], [8.567, 9.314, 21.729], [5.084, 1.742, 19.48], [6.817, 5.178, 22.015], [10.32, 6.545, 23.487], [10.315, 1.296, 23.499], [5.982, 0.939, 13.461], [1.566, 9.309, 21.73], [8.203, 8.398, 18.362], [8.979, 7.81, 14.21], [1.566, 7.837, 23.119], [3.3, 2.697, 19.706], [10.357, 4.102, 18.171], [8.568, 4.064, 21.733], [8.602, 0.398, 17.746], [1.466, 5.328, 17.845], [1.516, 2.771, 18.015], [2.155, 10.097, 14.527], [5.075, 1.338, 21.538], [8.567, 6.592, 21.532], [3.314, 8.985, 23.549], [5.042, 3.518, 17.876], [0.051, 7.88, 19.181], [2.234, 7.864, 14.711], [7.0, 4.405, 18.145], [1.567, 2.59, 23.124], [3.499, 9.448, 18.325], [5.067, 7.838, 23.122], [6.6, 2.023, 15.733], [6.979, 5.629, 19.714], [10.319, 5.176, 22.016], [3.318, 6.543, 23.491], [1.572, 6.586, 21.533], [10.316, 8.987, 23.546], [3.317, 10.424, 22.021], [8.763, 6.759, 19.408], [6.816, 6.546, 23.49], [6.818, 8.988, 23.548], [8.568, 1.344, 21.538], [1.53, 1.389, 19.467], [1.569, 4.057, 21.729], [6.822, 0.223, 19.801], [3.318, 3.737, 23.546], [3.318, 5.175, 22.016], [8.566, 7.842, 23.117], [5.069, 2.592, 23.12], [3.32, 1.295, 23.49], [8.519, 1.582, 19.404], [1.563, 1.337, 21.541], [6.864, 2.826, 19.54], [2.609, 7.61, 17.439], [6.818, 10.43, 22.023], [6.68, 9.724, 17.865], [10.35, 5.406, 19.888], [8.511, 3.052, 17.596], [8.568, 2.591, 23.124], [3.27, 5.39, 19.784], [1.561, 10.377, 18.119], [6.822, 1.297, 23.498], [3.375, 0.538, 13.176], [5.302, 8.431, 18.334], [10.123, 9.512, 18.065], [6.515, 9.856, 15.812], [6.408, 5.166, 16.315], [0.225, 7.383, 15.136], [0.709, 3.203, 10.514], [3.55, 9.459, 16.054], [10.192, 2.708, 19.628], [5.02, 3.322, 15.7], [1.65, 6.055, 12.368], [2.232, 2.088, 12.711], [10.218, 0.192, 19.88], [9.149, 9.695, 13.088], [8.766, 2.576, 15.532], [2.976, 3.59, 16.103], [7.711, 1.841, 12.544], [7.713, 8.463, 12.199], [4.821, 7.304, 19.833]]}, "structure_after_r2SCAN": {"cell_angstrom": [10.5, 10.5, 29.0], "elements": "O O O O O O Si Si O Si Si O Si Si O O O Si O O O O O Si O Si O O O O O O Si O O Si Si Si O Si O O O O Si O O O Si O O Si Si Si O Si O O O Si O Si O O O Si O O O Si O O O Hf O Hf O O Hf O O O O O Hf Hf O O O O O O Hf O Hf O O O O Hf O O O O O O Hf Hf Hf Hf O O Hf O O O Hf Hf O O O Hf O O O Hf Hf Hf O Hf O O O Hf Hf O O Hf O O O O O Hf O O In Li O O In O Li O In In O Li O Li", "tags": "0100101101011100000011111000011001011101100101010000111000100011111111112112211222121222121121121111222111121211222221222121222221211211121121111111111111111111", "positions_angstrom": [[6.141, 8.973, 7.746], [8.024, 3.516, 11.185], [9.391, 1.949, 9.506], [10.166, 5.298, 6.7], [0.936, 7.683, 10.27], [6.963, 2.756, 8.859], [8.31, 3.207, 9.625], [1.578, 3.088, 15.263], [1.742, 6.793, 5.928], [4.511, 8.626, 10.873], [8.683, 5.002, 7.306], [8.859, 0.626, 11.563], [8.68, 4.321, 12.485], [0.83, 5.05, 13.179], [5.403, 3.307, 6.901], [3.148, 7.397, 8.105], [1.824, 9.548, 8.429], [3.17, 6.574, 6.7], [3.683, 3.306, 8.879], [4.172, 9.455, 9.496], [5.296, 7.196, 10.669], [10.287, 4.361, 12.078], [4.749, 4.364, 11.058], [3.811, 3.085, 10.546], [3.106, 8.224, 11.591], [0.199, 6.823, 6.451], [8.494, 9.266, 7.022], [4.538, 7.1, 5.972], [6.724, 8.22, 5.451], [4.639, 1.768, 11.143], [4.465, 6.966, 15.792], [7.877, 6.436, 7.085], [0.592, 8.653, 9.016], [2.33, 2.98, 11.098], [10.077, 9.801, 9.5], [9.021, 0.406, 9.997], [6.71, 0.72, 14.778], [3.27, 8.027, 15.889], [7.638, 0.006, 9.26], [7.686, 7.267, 13.161], [8.854, 5.94, 17.648], [3.407, 5.007, 6.952], [8.854, 4.558, 8.88], [0.541, 9.433, 13.306], [5.357, 8.448, 6.389], [8.093, 5.796, 12.586], [4.016, 9.436, 6.731], [4.897, 4.85, 14.175], [8.147, 7.855, 6.24], [7.968, 3.675, 6.621], [6.979, 1.038, 6.913], [7.304, 10.127, 7.734], [5.563, 6.109, 14.936], [4.653, 5.759, 10.224], [8.286, 0.737, 14.302], [4.506, 4.257, 7.868], [0.11, 7.644, 7.852], [5.345, 5.358, 8.781], [0.027, 5.717, 14.371], [3.329, 9.028, 8.18], [9.567, 7.525, 5.472], [6.842, 2.643, 7.249], [8.411, 3.35, 13.717], [0.149, 3.504, 15.934], [5.21, 9.724, 11.806], [4.669, 0.655, 12.335], [3.033, 6.005, 10.196], [1.451, 1.52, 14.886], [6.238, 7.113, 13.875], [2.146, 7.014, 11.106], [0.347, 9.411, 15.982], [1.706, 3.805, 13.77], [10.372, 4.158, 23.354], [1.818, 7.154, 19.176], [5.011, 0.886, 17.732], [10.371, 10.848, 21.829], [5.121, 9.73, 21.541], [3.107, 8.57, 19.679], [3.116, 4.419, 18.076], [5.12, 7.008, 21.342], [5.122, 4.478, 21.532], [6.869, 4.159, 23.351], [3.411, 0.665, 19.733], [8.621, 9.733, 21.536], [5.137, 2.131, 19.287], [6.871, 5.597, 21.822], [10.373, 6.964, 23.294], [10.369, 1.715, 23.306], [5.836, 1.072, 13.428], [1.62, 9.728, 21.537], [8.296, 8.857, 18.191], [8.684, 7.904, 14.311], [1.62, 8.256, 22.926], [3.37, 3.089, 19.531], [10.39, 4.496, 18.001], [8.622, 4.483, 21.54], [8.757, 0.878, 17.383], [1.524, 5.684, 17.616], [1.535, 3.19, 17.939], [1.962, 10.138, 14.482], [5.129, 1.757, 21.345], [8.621, 7.01, 21.339], [3.368, 9.404, 23.356], [5.095, 3.868, 17.682], [0.116, 8.281, 18.918], [2.253, 7.921, 14.643], [7.048, 4.808, 17.959], [1.621, 3.009, 22.93], [3.524, 9.801, 18.172], [5.12, 8.257, 22.928], [6.63, 2.12, 15.645], [7.026, 6.061, 19.509], [10.373, 5.595, 21.822], [3.372, 6.962, 23.298], [1.625, 7.005, 21.34], [10.369, 9.405, 23.353], [3.371, 10.842, 21.828], [8.822, 7.176, 19.211], [6.87, 6.965, 23.297], [6.871, 9.406, 23.354], [8.622, 1.763, 21.345], [1.583, 1.774, 19.299], [1.623, 4.476, 21.536], [6.909, 0.622, 19.574], [3.372, 4.156, 23.353], [3.372, 5.594, 21.823], [8.62, 8.26, 22.924], [5.122, 3.011, 22.927], [3.374, 1.714, 23.297], [8.567, 2.0, 19.201], [1.617, 1.756, 21.348], [6.894, 3.228, 19.381], [2.623, 7.964, 17.365], [6.871, 10.848, 21.83], [6.687, 10.038, 17.725], [10.417, 5.836, 19.69], [8.534, 3.447, 17.493], [8.621, 3.01, 22.931], [3.337, 5.781, 19.568], [1.63, 10.795, 17.892], [6.875, 1.716, 23.305], [3.239, 0.549, 13.089], [5.336, 8.77, 18.199], [10.224, 9.913, 17.818], [6.446, 9.967, 15.701], [6.52, 5.424, 16.082], [0.161, 7.672, 14.831], [0.687, 3.359, 10.538], [3.524, 9.666, 15.851], [10.203, 3.128, 19.489], [5.057, 3.416, 15.573], [1.64, 6.162, 12.357], [2.186, 2.201, 12.737], [10.255, 0.578, 19.636], [9.038, 9.687, 13.016], [8.836, 2.477, 15.604], [2.994, 3.474, 15.991], [7.78, 1.875, 12.556], [7.787, 8.38, 12.014], [4.8, 7.566, 19.608]]}, "run_times": ["melt and quench of 2 cells with the learned potential PET-MAD, 64 runs (160 atoms): 4,083 to 8,524 s each on 4 vCPUs (AMD EPYC).", "r²SCAN relaxation, 127 runs (160 atoms): 105 to 904 s each on 16 vCPUs (AMD EPYC, Intel Xeon).", "HSE06 single point, 4 runs (160 atoms): 442 to 1,433 s each on 16 vCPUs (AMD EPYC, Intel Xeon)."]}